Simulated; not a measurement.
{"formula": "Gd3ONS2", "space_group": "C2/m", "property": "electric field gradients and quadrupole couplings", "method": {"name": "r²SCAN", "program": "dft", "known_error": "In our tests on 74 crystals, none a known magnet or with a U, 83 quadrupole couplings lay typically 10% from the measured ones, but small ones can be far off, and in four salts with nearly degenerate d orbitals Fe's Mössbauer splittings were mostly 1.6 to 3 times too large."}, "notes": ["The gradients are for atoms at rest. Vzz is the tensor's principal value of largest size. A coupling is the size of eQVzz/h, for the isotope's tabulated quadrupole moment Q (Stone, IAEA, INDC(NDS)-0833, 2021). A site's number counts its element's sites in the structure's order.", "Spin–orbit coupling is left out, which can move the gradients at and beside Gd. In our tests it moved some heavy elements' by next to nothing, and Bi's in Bi₂Se₃ by over half.", "The gradient at Gd1, Gd2 and Gd3 is less sure than the known error says: in our tests on three metals, Gd's was 0.4 to 1.6 times the measured one.", "The gradients are those of the magnetic state, whose order, uneven filling of the orbitals or slight distortion can give a site a gradient or an asymmetry that the structure's symmetry forbids. Where it makes a site's atoms differ, the largest is given. An NQR line leaves out the hyperfine field of that order, which would split it.", "The remaining notes are on the crystal's structure and ground state.", "The gap in r²SCAN is typically 20 to 30% too narrow, by our tests.", "r²SCAN can choose the wrong magnetic order, or give one to a crystal that really has none."], "caution": "Some of these results are doubtful; see the notes after them.", "values": {"sites": {"Gd1": {"Vzz_1e21_V_per_m2": 24.1, "asymmetry": 0.03, "isotope": "155Gd", "quadrupole_coupling_size_MHz": 741, "highest_NQR_line_MHz": 371}, "Gd2": {"Vzz_1e21_V_per_m2": -13.3, "asymmetry": 0.04, "isotope": "155Gd", "quadrupole_coupling_size_MHz": 410, "highest_NQR_line_MHz": 205}, "Gd3": {"Vzz_1e21_V_per_m2": 5.29, "asymmetry": 0.41, "isotope": "155Gd", "quadrupole_coupling_size_MHz": 162, "highest_NQR_line_MHz": 83.4}, "O": {"Vzz_1e21_V_per_m2": -1.28, "asymmetry": 0.85, "isotope": "17O", "quadrupole_coupling_size_MHz": 0.791, "highest_NQR_line_MHz": 0.214}, "N": {"Vzz_1e21_V_per_m2": -1.63, "asymmetry": 0.22, "Vzz_axis": "at 29° to its shortest bond (to Gd)", "isotope": "14N", "quadrupole_coupling_size_MHz": 0.804, "highest_NQR_line_MHz": 0.648}, "S1": {"Vzz_1e21_V_per_m2": 1.8, "asymmetry": 0.14, "isotope": "33S", "quadrupole_coupling_size_MHz": 3.01, "highest_NQR_line_MHz": 1.51}, "S2": {"Vzz_1e21_V_per_m2": -0.57, "asymmetry": 0.01, "isotope": "33S", "quadrupole_coupling_size_MHz": 0.956, "highest_NQR_line_MHz": 0.478}}}, "structure": {"cell": {"a": 15.258, "b": 3.878, "c": 9.627, "beta": 99.11}, "sites": [["Gd", "4i", 0.0504, 0, 0.2655], ["Gd", "4i", 0.1982, 0, 0.6714], ["Gd", "4i", 0.3878, 0, 0.0533], ["O", "4i", 0.4619, 0, 0.8599], ["N", "4i", 0.097, 0, 0.8068], ["S", "4i", 0.2138, 0, 0.1527], ["S", "4i", 0.3662, 0, 0.5278]], "relaxed_in": "r²SCAN", "starting_structure": "a calculated one, made by putting other elements into a structure from the Materials Project or the Crystallography Open Database and relaxing it with the learned potential PET-OMat"}, "ground_state": {"method": "r²SCAN", "program": "dft", "energy_above_hull_meV_per_atom": 5, "magnetic_order": "antiferromagnetic", "kind_of_order_is_decided_in_this_method": false}, "notes_on_the_results": {"notes": ["By Löwdin's projections, N's p orbital along the axis of Vzz holds 1.41 electrons, and the two across it 1.39 each on average. These counts move charge from anions to cations, so they compare only between sites with like neighbours, and to about 0.03 electron. In our tests an imbalance of under 0.2 electron followed the gradient poorly.", "Where the asymmetry is near 1, Vzz's sign and axis say little.", "The remaining notes are on the crystal's structure and ground state.", "The magnetic order is undecided, since the lowest states are too close to rank with confidence."]}, "run_times": {"this_property": ["r²SCAN single point with electric field gradients (28 atoms, 80 k-points, spin-polarised): 70 s on 16 vCPUs (Intel Xeon).", "r²SCAN single point (28 atoms, 80 k-points, spin-polarised): 84 s on 16 vCPUs (Intel Xeon).", "Together these used 41 vCPU-minutes."]}}